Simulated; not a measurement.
{"subject": "Diffusion of one Au adatom on Pt(111)", "series": ["Adatoms on Pt(111), in which the adatom changes", "Au adatoms on metals' close-packed faces, in which the substrate's metal changes"], "substrate": "The cell has Pt₆₄ and one adatom, in 11.10 × 11.10 Å at 60°, and is 22.3 Å high. It was cut from the fcc crystal (a = 3.926 Å in r²SCAN+rVV10), with close-packed rows along x, and its lowest 32 atoms are held. The clean slab was relaxed in each semilocal method, also from one random shake, which found nothing lower by over 0.02 eV. No other reconstruction was tried, whatever the real face does.", "method": {"r²SCAN+rVV10": "Plane-wave PAW in the DFT code, with a cutoff of 570 eV (the middle of a smooth one), 3 × 3 k-points centred on Γ, Gaussian smearing of 0.15 eV extrapolated to zero, and a dipole correction. Sites and saddles were run without spin, unless a test of each found a lower magnetic state. Each site and saddle is converged to 0.03 eV/Å on DFT's own forces, and each saddle's DFT curvature along its path is negative or nearly zero, unless a doubt says otherwise. Forces had an SCF tolerance of 1e-6 eV an atom, which is looser than the default. Each energy had the default, and the program's search for lower electronic states.", "PBEsol": "Converged in the same way at its own lattice constant (-0.2%), with a cutoff of 420 eV. Its points began at r²SCAN+rVV10's, and it had no search of its own for other sites or paths.", "RPBE": "Converged in the same way at its own lattice constant (+1.7%), with a cutoff of 420 eV. Its points began at r²SCAN+rVV10's, and it had no search of its own for other sites or paths.", "search": "The learned potential PET-MAD-S v1.6.0 and then PET-OMAD-S v1.0.0, corrected to this case's 10 r²SCAN+rVV10 points, proposed the structures. From 6 unlike places it found 2 sites and traced 2 paths between sites, and 4 exchanges with one surface atom, of which DFT followed the lowest if it came within about 0.6 eV of the hops. Every energy here is DFT's, but which sites a saddle joins, and the stability of each point in other directions, rest on that corrected potential. An exchange that DFT didn't follow can still end far below the adatom's lowest site.", "left_out": "The energies have no zero-point or thermal part, and no spin–orbit coupling. The cell is neutral, and the surface has no defects but those named."}, "known_errors": ["Against 87 measured barriers on flat faces, mostly of metals, r²SCAN+rVV10's median error is 26% (0.08 eV), more often too high than too low, which misses our mark of 20%. Between cases that share an adatom or a substrate and differ by over 0.1 eV, it has the right order in 169 of 186 pairs, with a mean error of 47% of the mean difference. The measurements have errors too, and those of different laboratories sometimes differ severalfold. On the 67 that all three have, the median errors are 25% in r²SCAN+rVV10, 26% in PBEsol and 19% in RPBE.", "Against 26 measured adsorption energies of metal atoms, nearly all on metals, r²SCAN+rVV10's median error is 26% (0.53 eV; always guessing the measured median gives 15%), and it binds too strongly in 21. That misses our mark of 10%.", "A harder search from other starts, begun on another potential, was made for 24 random cases of this sort. It changed none of 31 barriers by over 0.03 eV, and 2 more had a value in only one of the searches. Rearranged structures are only met by chance, and it met one over 0.1 eV below the usual search's lowest in 1 of those cases. In one its lowest site was 1.6 eV (20%) higher.", "In 15 random cases on flat metals, two more layers with a finer k-mesh and more vacuum changed barriers by a mean of 0.01 eV (2% of their mean size) and at most 0.03 eV, and adsorption energies by a mean of 0.04 eV (1% or less of their mean size) and at most 0.14 eV. In 1 case the larger cell gave no barrier. In one more the two cells' lowest sites were unlike structures, 2.8 eV apart.", "In 11 random cases on flat metals, a wider cell changed barriers by a mean of 0.01 eV (3% of their mean size) and at most 0.07 eV, and adsorption energies by a mean of 0.04 eV (1% of their mean size) and at most 0.11 eV. In one more the two cells' lowest sites were unlike structures, 1.1 eV apart."], "meanings": "An adsorption energy is from the clean slab and the free atom, and is negative where the atom binds. A barrier for hopping is the highest saddle on the lowest route that was found from the adatom's lowest site to a copy of it, less that site's energy. A structure counts as rearranged, and not as a site, if an atom of the slab has left its place, or if the adatom lies over 2 Å below where it would touch the slab from above (by covalent radii).", "doubts": ["Some of these results are doubtful; see the notes after them."], "energies_eV": {"barrier for hopping, in the easiest direction": {"r²SCAN+rVV10": 0.215, "PBEsol": 0.208, "RPBE": 0.171}, "adsorption energy": {"r²SCAN+rVV10": -3.359, "PBEsol": -3.222, "RPBE": -2.314}}, "agreement_between_methods": ["The barrier for hopping spans 0.044 eV among these 3 methods, or 22% of their mean size.", "The adsorption energy spans 1.045 eV among these 3 methods, or 35% of their mean size.", "They agree on the sign of each energy that more than one of them gives."], "rates_per_second": {"about": "At 25, 100, 250 and 400 °C, for crossing one copy of that saddle from the site that its barrier counts from, by transition-state theory with no tunnelling or recrossing. Every method takes r²SCAN+rVV10's prefactors, which treat the adatom alone, on a held slab, as a quantum harmonic oscillator. The prefactors haven't been checked against measurements, and an error of 0.1 eV in a barrier changes a rate 49-fold at 25 °C and 5.6-fold at 400 °C.", "hopping, in the easiest direction": {"prefactor": "1.5e12, 1.5e12, 1.5e12, 1.5e12 (from vibrations of 1.8, 1.8 and 3.7 THz at the site, and 2.2 and 3.7 THz across the saddle)", "note": "The barrier is under 3 kT from 400 °C in RPBE. The motion is then no longer by separate hops, and the rate is only a scale.", "r²SCAN+rVV10": "3.5e8, 1.9e9, 1.3e10, 3.7e10", "PBEsol": "4.6e8, 2.3e9, 1.5e10, 4.1e10", "RPBE": "1.9e9, 7.3e9, 3.4e10, 7.8e10", "fastest_over_slowest": "5.5, 3.9, 2.7, 2.1"}}, "routes_in_r²SCAN+rVV10": {"barrier for hopping, in the easiest direction": "Routes of this height span the whole plane. On the corrected potential one of them has 2 moves, of 1.6 and 1.6 Å, and advances by (2.8, 0.0) Å."}, "sites_and_saddles_in_r²SCAN+rVV10": {"lowest site": {"place": "an fcc hollow (above no atom of the second layer)", "nearest_neighbours_A": "3 Pt at 2.65", "height_over_the_clean_slab's_outermost_atom_A": 2.03, "most_displaced_atom_of_the_slab": "Pt, by 0.10 Å", "adatom's_Bader_charge_e": 0.02, "adatom's_Hirshfeld_moment_muB": 0.0, "change_in_the_work_function_eV": -0.46, "atoms_around_the_adatom_A": "Au 0.00 0.00 0.00; Pt 1.47 -0.85 -2.04; Pt -1.47 -0.85 -2.04; Pt 0.00 1.70 -2.04; Pt 0.00 -3.22 -2.04; Pt 2.79 1.61 -2.04; Pt -2.79 1.61 -2.04"}, "saddle of the hop": {"energy_over_the_lowest_site_eV": 0.215, "place": "a bridge", "nearest_neighbours_A": "2 Pt at 2.60, 1 Pt at 3.05", "height_over_the_clean_slab's_outermost_atom_A": 2.08, "most_displaced_atom_of_the_slab": "Pt, by 0.11 Å", "adatom's_Bader_charge_e": 0.03, "adatom's_Hirshfeld_moment_muB": 0.0, "change_in_the_work_function_eV": -0.44, "adatom's_rough_share_of_the_motion_along_the_path": 0.95, "atoms_around_the_adatom_A": "Au 0.00 0.00 0.00; Pt -1.49 0.12 -2.13; Pt 1.49 0.12 -2.13; Pt 0.00 -2.27 -2.04; Pt 0.00 2.54 -2.07; Pt -2.80 -2.29 -2.08; Pt 2.80 -2.29 -2.08"}, "other site 1": {"energy_over_the_lowest_site_eV": 0.139, "place": "an hcp hollow (above an atom of the second layer)", "nearest_neighbours_A": "3 Pt at 2.67", "height_over_the_clean_slab's_outermost_atom_A": 2.09, "most_displaced_atom_of_the_slab": "Pt, by 0.06 Å", "adatom's_Bader_charge_e": 0.03, "adatom's_Hirshfeld_moment_muB": 0.0, "change_in_the_work_function_eV": -0.44, "atoms_around_the_adatom_A": "Au 0.00 0.00 0.00; Pt 0.00 -1.66 -2.09; Pt -1.44 0.83 -2.09; Pt 1.44 0.83 -2.09; Pt -2.79 -1.61 -2.10; Pt 2.80 -1.61 -2.10; Pt 0.00 3.23 -2.10"}}, "clean_surface": {"work_function_eV": {"r²SCAN+rVV10": 5.83, "PBEsol": 5.81, "RPBE": 5.55}, "top_layer's_d_band_centre_from_the_Fermi_level_eV": {"r²SCAN+rVV10": {"Pt": -2.36}}}, "free_atom": {"moment_muB": {"r²SCAN+rVV10": 1.0, "PBEsol": 1.0, "RPBE": 1.0}}, "notes_on_the_results": {"doubts": ["For the lowest site, saddle of the hop, other site 1 and clean slab, the program warned in r²SCAN+rVV10 that it couldn't rule out a lower magnetic state."]}, "run_times": ["r²SCAN+rVV10 relaxation of a bulk metal in the DFT code (1 atoms): 10 s on 8 vCPUs (AMD EPYC).", "r²SCAN+rVV10 relaxation of a clean slab (64 atoms): 1,161 s on 16 vCPUs (AMD EPYC).", "search for sites and paths on the learned potential PET-MAD-S v1.6.0 (65 atoms): 202 s on 8 vCPUs (AMD EPYC).", "r²SCAN+rVV10 single points that steer the search in the DFT code, 2 runs (65 atoms): 178 to 339 s each on 16 vCPUs (Intel Xeon).", "search for sites and paths on the learned potential PET-OMAD-S v1.0.0, corrected to the DFT points so far, 2 runs (65 atoms): 98 to 149 s each on 8 vCPUs (AMD EPYC).", "r²SCAN+rVV10 points that settle a minimum, and its search for lower states, in the DFT code, 2 runs (65 atoms): 1,582 to 2,292 s each on 16 vCPUs (AMD EPYC, Intel Xeon 6975P-C).", "r²SCAN+rVV10 points that settle a saddle, and its search for lower states, in the DFT code (65 atoms): 2,148 s on 16 vCPUs (AMD EPYC).", "r²SCAN+rVV10 single point of a clean slab, with the search for lower states, in the DFT code (64 atoms): 1,027 s on 16 vCPUs (AMD EPYC).", "r²SCAN+rVV10 states of a free atom in the DFT code (1 atoms): 41 s on 8 vCPUs (AMD EPYC).", "r²SCAN+rVV10 single points for the adatom's vibrations in the DFT code, 2 runs (65 atoms): 599 to 613 s each on 16 vCPUs (AMD EPYC 9755).", "PBEsol relaxation of a bulk metal in the DFT code (1 atoms): 7 s on 8 vCPUs (AMD EPYC).", "PBEsol relaxation of a clean slab, 2 runs (64 atoms): 21 to 217 s each on 16 vCPUs (AMD EPYC).", "PBEsol single point of a clean slab, with the search for lower states, in the DFT code (64 atoms): 193 s on 16 vCPUs (AMD EPYC).", "PBEsol states of a free atom in the DFT code (1 atoms): 10 s on 8 vCPUs (AMD EPYC).", "PBEsol points that settle a minimum, and its search for lower states, in the DFT code, 2 runs (65 atoms): 317 to 362 s each on 16 vCPUs (AMD EPYC, Intel Xeon).", "PBEsol points that settle a saddle, and its search for lower states, in the DFT code (65 atoms): 420 s on 16 vCPUs (AMD EPYC).", "RPBE relaxation of a bulk metal in the DFT code (1 atoms): 8 s on 8 vCPUs (AMD EPYC).", "RPBE relaxation of a clean slab, 2 runs (64 atoms): 15 to 217 s each on 16 vCPUs (AMD EPYC).", "RPBE single point of a clean slab, with the search for lower states, in the DFT code (64 atoms): 237 s on 16 vCPUs (AMD EPYC).", "RPBE states of a free atom in the DFT code (1 atoms): 9 s on 8 vCPUs (AMD EPYC).", "RPBE points that settle a minimum, and its search for lower states, in the DFT code, 2 runs (65 atoms): 451 to 820 s each on 16 vCPUs (AMD EPYC, Intel Xeon).", "RPBE points that settle a saddle, and its search for lower states, in the DFT code (65 atoms): 746 s on 16 vCPUs (Intel Xeon)."]}